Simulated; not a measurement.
{"material": "amorphous Zr₃₀Ta₂₈Ca₂₇Ti₁₅", "family": "amorphous metals", "design": {"base": "Ca", "second": "Ta", "second_percent": 28, "third": "Ti", "third_percent": 15, "fourth": "Zr", "fourth_percent": 30}, "nominal_atomic_percent": {"Ca": 27.0, "Ta": 28.0, "Ti": 15.0, "Zr": 30.0}, "method": "The learned potential PET-MAD-S 1.6 cooled 6 melts of about 100 atoms (starting temperature 2500 to 2700 K) at 27 to 29 K/ps, with its pressure corrected to DFT's, to 45% of their starting temperature, and then to 300 K in a few ps. r²SCAN then relaxed each glass's atoms and volume at 0 K. So fast a quench leaves more disorder than a real glass has, and the composition may really crystallise or unmix. VASP then calculated the cells in r²SCAN at one k-point, without spin. A cell counts as relaxed if no force is over 0.15 eV/Å. A learned potential proposes how the ions follow a strain, and directions in which it slides are pinned. That can leave one cell's modulus a fifth too high. The moduli are Voigt's averages, an upper bound. Neighbours are counted within the mean of their solid-angle shells, and their means are over the atoms. The mean bond length averages each kind of bond's median. In the list of neighbours alone, the pairs of Ca with any metal are instead counted up to the first minimum in each pair's radial distribution function, pooled over our metallic glasses: 5.02 Å for Ca–Ca, 4.22 Å for Ca–Ta, 4.34 Å for Ca–Ti and 4.56 Å for Ca–Zr. Those minima are broad, and cutoffs that were 0.1 Å shorter would lower the count around Ca by 2%. The longest of those pairs needn't touch. The solid-angle shells leave out a large atom's furthest neighbours, so the mean coordination number is under this list's average of 12.8, and the mean bond length is shorter than it would be over this list's pairs. Counts up to those minima weren't in the check against measurements. The formation energy is from the elements' crystals and molecules, whose runs had their own cutoff and k-meshes, with no correction.", "check_against_measurements": {"summary": "Against measurements on amorphous metals, this method's mean error, and its root-mean-square error in a change, were: density 3% high and 9% (31 cases); Young's modulus 9% low and 17% (58 cases, and 2 with no value). Over amorphous materials of all sorts, they were 1% high and 2% for 50 bond lengths, and 1% high and 13% for 53 coordination numbers. No formation energy or thermal conductivity was compared. Magnetisations were compared almost only for alloys rich in Fe, Co and Ni. The spins start parallel, so a dilute alloy can keep a moment here and really be no ferromagnet, as Co₄₅Y₅₅ did, with 0.12 T.", "properties": {"density": {"bar": "missed, with an error in a change of 9%, against a bar of 5.5% and 80% for predicting no change", "least_change_taken_as_resolved": "10%"}, "Young's modulus": {"bar": "missed, with an error in a change of 17% (20% among films), against a bar of 11% and 81% for predicting no change", "least_change_taken_as_resolved": "22%"}}}, "caution": "Some of these results are doubtful; see the notes after them.", "density_g_per_cm3": {"mean": 6.208, "standard_error": 0.027, "cells": 6}, "youngs_modulus_gpa": null, "mean_coordination": {"mean": 12.15, "standard_error": 0.032, "cells": 6}, "mean_bond_length_angstrom": {"mean": 3.267, "standard_error": 0.004, "cells": 6}, "formation_energy_ev_per_atom": {"mean": 0.279, "standard_error": 0.008, "cells": 6}, "reuss_lower_bound_on_youngs_modulus_gpa": null, "neighbours": {"Ca": {"Ca": {"number": 8.358, "median_distance_angstrom": 3.9}, "Ta": {"number": 1.525, "median_distance_angstrom": 3.482}, "Ti": {"number": 0.951, "median_distance_angstrom": 3.454}, "Zr": {"number": 3.358, "median_distance_angstrom": 3.597}}, "Ta": {"Ca": {"number": 1.47, "median_distance_angstrom": 3.482}, "Ta": {"number": 4.107, "median_distance_angstrom": 2.899}, "Ti": {"number": 2.185, "median_distance_angstrom": 2.894}, "Zr": {"number": 4.173, "median_distance_angstrom": 3.059}}, "Ti": {"Ca": {"number": 1.711, "median_distance_angstrom": 3.454}, "Ta": {"number": 4.078, "median_distance_angstrom": 2.894}, "Ti": {"number": 2.244, "median_distance_angstrom": 2.885}, "Zr": {"number": 3.8, "median_distance_angstrom": 3.072}}, "Zr": {"Ca": {"number": 3.022, "median_distance_angstrom": 3.597}, "Ta": {"number": 3.894, "median_distance_angstrom": 3.059}, "Ti": {"number": 1.9, "median_distance_angstrom": 3.072}, "Zr": {"number": 3.933, "median_distance_angstrom": 3.203}}}, "notes_on_the_results": {"known_limit": "A later test found that the cells of amorphous Zr₃₀Ta₂₈Ca₂₇Ti₁₅ have partly unmixed. On average, Ca is 70% of the atoms in a cell's richer half and 3% in the other, where a random mix would give about 35% and 20%. The means over the cells may therefore depend on their size, and needn't be a uniform film's.", "why_null": "Values of youngs_modulus_gpa and reuss_lower_bound_on_youngs_modulus_gpa that aren't known to be sound are left out."}, "run_times": ["melt and quench on the learned potential PET-MAD-S 1.6 (with VASP's single points, to correct its pressure), 6 runs (100 atoms): 8,168 to 10,646 s each on 4 vCPUs (AMD EPYC).", "r²SCAN relaxation in VASP, 6 runs (100 atoms): 2,139 to 4,713 s each on 16 vCPUs (AMD EPYC, Intel Xeon).", "r²SCAN elastic constants in VASP, 6 runs (100 atoms): 3,033 to 6,379 s each on 16 vCPUs (AMD EPYC, Intel Xeon)."]}